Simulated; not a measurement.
{"what": "The passage of one K atom through graphene with a divacancy whose 4 rim atoms are replaced by N and O in turn.", "series": ["Metals through graphene with a divacancy whose 4 rim atoms are replaced by N and O in turn (the metal changes)", "K through openings in graphene (the opening changes)"], "method": "Plane-wave PAW DFT in our DFT code, with a smooth cutoff about 540 eV, Gaussian smearing of 0.05 eV, a dipole correction and a search for lower electronic states at each minimum and top. Structures, and every value that names no other method, are from r²SCAN+rVV10 on a shifted 2×2 k-mesh, at its own lattice constant. The values of HSE06+rVV10, rev-vdW-DF2, RPBE are single points at those structures, and not their own minima or saddles. HSE06's rVV10 has our DFT code's own fitted damping. RPBE has no dispersion. Each value under energies includes the change that r²SCAN+rVV10 gave on a shifted 4×4 k-mesh. The periodic cell is neutral, with one guest, and the sheet free-standing, with no substrate, metal film or field. Energies are static, with no zero-point or thermal terms, and with collinear spin and no spin–orbit coupling.", "search": "The learned potential PET-MAD-S 1.6 proposed the structures: it dropped the atom on up to ten spots of each face (or of one, where they're alike) and put it at 16 random places in the sheet, all within 2.5 Å of the defect's middle, and relaxed 15 ways through, of which 1 had its minima relaxed in DFT. The minima and tops given here were then relaxed in r²SCAN+rVV10, with every atom free and the cell fixed, the tops by a climbing elastic band. The atom was also dropped into the widest channel in r²SCAN+rVV10 itself. The path is the lowest over all those hops, which may be joined through copies by symmetry. Hops that looked far lower than the highest weren't climbed. No path was tried on which the atom stays behind in place of one of the sheet's, so a lower route may exist.", "lab_check": "The barriers are unchecked, as we found no measured one for a metal's passage through a known opening. Against related measurements, mostly on supported sheets or bulk crystals, r²SCAN+rVV10 missed two of our marks. Taking a top under the free atom's energy plus 0.3 eV as passable, it gave 4 of 5 reported outcomes (3 of them inferred with DFT's help), but not the only one that was blocked, Au at bilayer silica. For K on graphene it gave a binding 46% (0.46 eV) stronger, and a height just over 7% lower, than those on graphite, against marks of 25% and 7%. It met our marks on 6 bond lengths in graphene's holes (1.2% off on average; 4 are EXAFS fits of N-doped carbon powders) and on adatoms' sites and magnetism (5 of 6 right, but not Co's site).", "known_errors": "The search can miss a lower path or minimum. A second one, with other random starts and twice the effort, moved 5 of 58 random cases' barriers by over 0.1 eV: one down by 0.4 eV (53%), and four up by 8 to 14%. Another learned potential led DFT to a barrier over 0.1 eV lower in 2 of 27 (by 4 to 5%), and to such a deeper minimum in 1 of 28 (by 7% of its binding). Cells about twice as large moved 10 barriers by 0.05 eV on average (1.5% of their mean, but 45% of the smallest), and their binding energies by up to 7%, though the cases that depend most on the k-mesh weren't among them. In 4 cases VASP, on the same structures, differed by up to 0.02 eV in the barrier (at most 8%) and up to 0.13 eV in the binding energy (29% of that one).", "definitions": "A minimum counts if the guest has pulled none of the sheet's atoms from its place and lies within 3.3 Å of the defect's axis, or else only where no other was found. A landing is the lowest such one that an atom dropped from that side relaxed into, which can lie within the sheet, or at which the proposed paths stopped at over 0.5 Å from the middle on that side, if the way from there has the same top. A barrier is the path's top over that landing, so it leaves out the energy to get away again afterwards. The binding energy is the free atom's and the empty sheet's, less that of the deepest minimum that counts, which needn't lie on the path. A height is over the sheet's middle plane, as that lies about the atom. The solid metal is bcc K.", "doubts": ["Some of these results are doubtful; see the notes after them."], "empty_sheet": {"cell": "C66O2N2", "unstrained_lattice_constant_A": 2.455, "faces_are_alike": true, "widest_straight_channel_radius_to_the_nuclei_A": 1.89, "buckling_A": 0.01, "cell_moment_muB": {"r²SCAN+rVV10": 0.0, "HSE06+rVV10": 0.0, "rev-vdW-DF2": 0.0, "RPBE": 0.0}, "work_function_of_the_upper_face_eV": 4.34, "about": "This is the lowest form that was found from starts near the plain cut. One whose atoms have hopped to other sites could be lower.", "largest_move_as_the_opening_relaxed_A": 0.11}, "free_atom_moment_muB": {"r²SCAN+rVV10": 1.0, "HSE06+rVV10": 1.0, "rev-vdW-DF2": 1.0, "RPBE": 1.0}, "energies": {"barrier_from_above_eV": {"r²SCAN+rVV10": 4.14, "HSE06+rVV10": 4.16, "rev-vdW-DF2": 3.89, "RPBE": 3.99}, "binding_energy_eV": {"r²SCAN+rVV10": 2.72, "HSE06+rVV10": 2.62, "rev-vdW-DF2": 2.46, "RPBE": 1.94}, "top_over_the_free_atom_eV": {"r²SCAN+rVV10": 1.42, "HSE06+rVV10": 1.54, "rev-vdW-DF2": 1.44, "RPBE": 2.05}, "deepest_minimum_over_the_solid_metal_eV": {"r²SCAN+rVV10": -1.8}, "top_over_the_solid_metal_eV": {"r²SCAN+rVV10": 2.34}, "deepest_minimum_over_an_adatom_on_the_perfect_sheet_eV": {"r²SCAN+rVV10": -1.26, "HSE06+rVV10": -1.28, "rev-vdW-DF2": -1.21, "RPBE": -1.06}, "top_over_an_adatom_on_the_perfect_sheet_eV": {"r²SCAN+rVV10": 2.88, "HSE06+rVV10": 2.87, "rev-vdW-DF2": 2.68, "RPBE": 2.94}}, "agreement": {"barrier_from_above": "The 4 functionals span 0.27 eV (7% of r²SCAN+rVV10's value), and agree on the sign.", "binding_energy": "The 4 functionals span 0.78 eV (29% of r²SCAN+rVV10's value), and agree on the sign.", "top_over_the_free_atom": "The 4 functionals span 0.63 eV (44% of r²SCAN+rVV10's value), and agree on the sign."}, "rates": {"about": "log₁₀ of the passages a second of an atom at the upper landing, by Arrhenius's law with an assumed, and not calculated, attempt frequency of 10¹³ per second. It leaves out getting away on the far side, and the atom's leaving by easier ways.", "at_100_C": {"r²SCAN+rVV10": -42.9, "HSE06+rVV10": -43.2, "rev-vdW-DF2": -39.5, "RPBE": -40.9, "spread_in_decades": 3.6}, "at_400_C": {"r²SCAN+rVV10": -18.0, "HSE06+rVV10": -18.1, "rev-vdW-DF2": -16.1, "RPBE": -16.9, "spread_in_decades": 2.0}}, "landing_from_above": {"height_A": 1.86, "nearest_neighbours_A": {"N": [2.62, 2.62], "O": [2.65, 2.66]}, "guest_hirshfeld_moment_muB": 0.0, "guest_bader_charge_e": 0.89, "largest_move_of_a_sheet_atom_A": 0.11, "cell_moment_muB": {"r²SCAN+rVV10": 0.0, "HSE06+rVV10": 0.0, "rev-vdW-DF2": 0.0, "RPBE": 0.0}, "work_function_of_the_upper_face_eV": 2.93}, "top_of_the_path": {"height_A": 0.0, "nearest_neighbours_A": {"N": [2.23, 2.23], "O": [2.27, 2.27], "C": [2.69, 2.69, 2.71, 2.71]}, "guest_hirshfeld_moment_muB": 0.0, "guest_bader_charge_e": 0.82, "largest_move_of_a_sheet_atom_A": 0.9, "cell_moment_muB": {"r²SCAN+rVV10": 0.0, "HSE06+rVV10": 0.0, "rev-vdW-DF2": 0.0, "RPBE": 0.0}, "work_function_of_the_upper_face_eV": 3.9, "energy_of_bending_the_sheet_alone_eV": 2.57}, "path": {"about": "From above to below, in r²SCAN+rVV10, without the finer mesh. Energies count from the landing from above, and the images' include the smearing's entropy.", "steps": [{"minimum_eV": 0.0, "height_A": 1.86, "nearest_neighbours_A": {"N": [2.62, 2.62], "O": [2.65, 2.66]}}, {"hop": "climbed", "top_eV": 4.16, "images_height_A": [1.86, 1.83, 1.42, 0.0, -1.0, -1.75, -1.84, -1.86], "images_eV": [0.0, 0.17, 1.02, 4.16, 2.13, 0.37, 0.08, 0.0], "images_cell_moment_muB": [0, 0, 0, 0, 0, 0, 0, 0]}, {"minimum_eV": 0.0, "height_A": -1.86, "nearest_neighbours_A": {"N": [2.62, 2.62], "O": [2.65, 2.66]}}], "crosses_this_far_from_the_axis_A": 0.0}, "structures": {"about": "Cartesian positions in Å, from r²SCAN+rVV10, of the guest and of 24 of the sheet's atoms about its way.", "cell": [[14.728, 0.0, 0.0], [-7.364, 12.755, 0.0], [0.0, 0.0, 14.0]], "empty": ["C -1.78 2.49 0.00", "O -0.57 1.84 0.00", "C -1.82 3.90 0.00", "C 1.82 -3.90 0.00", "O 0.57 -1.84 0.00", "C 1.78 -2.49 0.00", "N 1.84 0.41 0.00", "C 2.99 -0.27 0.00", "C 0.62 2.51 0.00", "C 1.84 1.75 0.00", "C 0.63 3.90 0.00", "C 2.97 -1.73 0.00", "C 4.28 0.38 0.00", "C 3.06 2.50 0.00", "C 4.29 1.79 0.00", "C -4.28 -0.38 0.00", "C -4.29 -1.79 0.00", "C -3.06 -2.50 0.00", "C -2.99 0.27 0.00", "N -1.84 -0.41 0.00", "C -2.97 1.73 0.00", "C -0.63 -3.90 0.00", "C -1.84 -1.75 0.00", "C -0.62 -2.51 0.00"], "landing_from_above": ["K 0.00 0.01 1.92", "C -1.79 2.50 0.06", "O -0.57 1.85 0.10", "C -1.82 3.90 0.03", "C 1.82 -3.90 0.03", "O 0.57 -1.85 0.10", "C 1.79 -2.50 0.06", "N 1.85 0.41 0.10", "C 3.00 -0.28 0.05", "C 0.63 2.52 0.04", "C 1.85 1.77 0.03", "C 0.63 3.91 0.00", "C 2.98 -1.73 0.05", "C 4.28 0.37 -0.01", "C 3.07 2.50 -0.02", "C 4.30 1.79 -0.03", "C -4.28 -0.37 -0.01", "C -4.30 -1.79 -0.03", "C -3.07 -2.50 -0.02", "C -3.00 0.28 0.05", "N -1.85 -0.41 0.10", "C -2.98 1.73 0.06", "C -0.63 -3.91 0.01", "C -1.85 -1.77 0.04", "C -0.63 -2.52 0.04"], "top_of_the_path": ["K 0.00 0.00 0.00", "C -1.82 2.51 -0.30", "O -0.65 1.99 -0.88", "C -1.84 3.91 -0.25", "C 1.84 -3.91 0.25", "O 0.65 -1.99 0.88", "C 1.82 -2.51 0.31", "N 2.03 0.43 -0.83", "C 3.06 -0.27 -0.36", "C 0.65 2.55 -0.67", "C 1.90 1.79 -0.67", "C 0.64 3.93 -0.45", "C 2.97 -1.72 -0.04", "C 4.31 0.38 -0.20", "C 3.09 2.52 -0.39", "C 4.32 1.80 -0.26", "C -4.31 -0.38 0.20", "C -4.32 -1.80 0.26", "C -3.09 -2.52 0.39", "C -3.06 0.27 0.36", "N -2.03 -0.43 0.83", "C -2.97 1.72 0.04", "C -0.64 -3.93 0.45", "C -1.90 -1.79 0.68", "C -0.65 -2.55 0.67"]}, "notes_on_the_results": {"doubts": ["The top is a crossing of two electronic states, and not a smooth saddle. Other functionals would put that crossing elsewhere, so their single points there are probably too low."]}, "run_times": ["relaxation with r²SCAN+rVV10 in our DFT code (2 atoms): 4 s on 8 vCPUs (AMD EPYC).", "starting structures, relaxed by the learned potential PET-MAD-S 1.6 (70 atoms): 54 s on 4 vCPUs (AMD EPYC).", "r²SCAN+rVV10 relaxations in our DFT code, with searches for lower electronic states, 7 runs (70 to 71 atoms): 152 to 340 s each on 16 vCPUs (AMD EPYC, Intel Xeon).", "a search for resting places and paths, by the learned potential PET-MAD-S 1.6 (71 atoms): 590 s on 8 vCPUs (AMD EPYC).", "r²SCAN+rVV10 climbing elastic band in our DFT code, with a search for lower electronic states at its top (71 atoms): 420 s on 16 vCPUs (AMD EPYC).", "single points in our DFT code, with searches for lower electronic states, by r²SCAN+rVV10, rev-vdW-DF2, RPBE, 4 runs (1 to 71 atoms): 37 to 449 s each on 16 vCPUs (AMD EPYC).", "HSE06+rVV10 single point in our DFT code, started from r²SCAN+rVV10's, with searches for lower electronic states, 2 runs (71 atoms): 29 to 32 s each on one H100.", "single points in our DFT code, with searches for lower electronic states, by r²SCAN+rVV10 (70 atoms): 263 s on 16 vCPUs (AMD EPYC).", "HSE06+rVV10 single point in our DFT code, started from r²SCAN+rVV10's, with searches for lower electronic states, 2 runs (1 to 70 atoms): 16 to 43 s each on one H200.", "r²SCAN+rVV10 relaxation of the solid metal in our DFT code (1 atoms): 11 s on 8 vCPUs (AMD EPYC)."]}